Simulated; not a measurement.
{"formula": "Mn5AuS8", "space_group": "F-43m", "property": "magnetic ground state among collinear orders", "method": {"name": "r²SCAN", "program": "dft", "known_error": "On metals of V to Ni other than oxides and halides in our tests, it told rightly whether a magnet has a net moment or is an antiferromagnet in 82 of 96, made strong magnets' net moments 14% too large on average, and gave moments to 13 of 22 that have no magnetic order. Its competing phases and elements may have used any of our builds. Put on one zero, their energies agreed within 0.13 meV per atom in nine of ten, but about one magnetic run in fifty ended in another state."}, "notes": ["The moments are spins alone, and a site's is that within a sphere whose radius is about 0.4 of its atom's shortest bond.", "A label such as Mn1 counts that element's sites, in the structure's order.", "The values with spin–orbit coupling rest on a further run, with no atom moved and the spins started along c. All the others leave it out.", "The polarisation is averaged over about 0.1 eV.", "Without a U, r²SCAN can turn an insulating sulfide or selenide with moments into a metal, as r²SCAN did GaV₄S₈ in our tests, though most such metals had no gap in HSE06 either.", "r²SCAN can give a metal moments that are too large, or that the real one lacks, and can choose the wrong order.", "r²SCAN's large moments on Mn made several metals' volumes over 5% too large in our tests."], "caution": "Some of these results are doubtful; see the notes after them.", "values": {"magnetic_order": "ferrimagnetic", "kind_of_order_is_decided_in_this_method": true, "net_moment_μB_per_formula_unit": 10.0, "magnetisation_T": 0.44, "site_moments_μB": {"Mn1": -4.01, "Mn2": 3.66, "Au": -0.16, "S1": -0.18, "S2": -0.04}, "spin_polarisation_at_fermi_level_percent": 100, "whole_band_gap_of_the_insulating_spin_eV": 0.51, "with_spin_orbit": {"sizes_of_spin_moments_μB": {"Mn": {"from": 3.66, "to": 4.0}, "Au": 0.17, "S": {"from": 0.04, "to": 0.17}}, "net_spin_moment_μB_per_formula_unit": 10.01}, "without_it_on_the_same_k_points": {"sizes_of_spin_moments_μB": {"Mn": {"from": 3.66, "to": 4.01}, "Au": 0.16, "S": {"from": 0.04, "to": 0.18}}, "net_spin_moment_μB_per_formula_unit": 10.0}, "list_of_orders": [{"order": "the ground state's order (spins opposed in none of the Mn2–Mn2 pairs at 3.58 Å, none at 3.65 Å and all of the Mn1–Mn2 pairs at 4.24 Å)", "energy_meV_per_magnetic_atom": -15.2}, {"order": "parallel spins", "energy_meV_per_magnetic_atom": 0}, {"order": "spins opposed in half of the Mn2–Mn2 pairs at 3.58 Å, half at 3.65 Å and 3/4 of the Mn1–Mn2 pairs at 4.24 Å", "energy_meV_per_magnetic_atom": 13.8}]}, "structure": {"cell": {"a": 10.16}, "sites": [["Mn", "4a", 0, 0, 0], ["Mn", "16e", 0.6257, 0.6257, 0.6257], ["Au", "4c", 0.25, 0.25, 0.25], ["S", "16e", 0.3875, 0.3875, 0.3875], ["S", "16e", 0.8656, 0.8656, 0.8656]], "relaxed_in": "r²SCAN", "starting_structure": "a calculated one from the Alexandria database"}, "ground_state": {"method": "r²SCAN", "program": "dft", "energy_above_hull_meV_per_atom": 34}, "notes_on_the_results": {"notes": ["By their coarse meshes of k-points, the list's energies can be several meV off.", "Spins are parallel out to 3.61 Å, and opposed in all of the Mn1–Mn2 pairs at 4.21 Å.", "This is the lowest state found from 11 collinear starts. The list's distances and energies, per Mn, are from rougher runs with fewer k-points, on the structure relaxed from parallel spins. With the two compared states relaxed and with the full k-points, this state lies 24 meV per Mn below parallel spins. The list leaves out further states, from +23 up.", "The Mn ions lie on a symmetry axis and, by a rough count from the net moment, may have their d level partly filled, and no run started from a Jahn–Teller distortion that alternates from ion to ion. So r²SCAN could have missed a gap that needs such a distortion, or an order of the orbitals or charges.", "It is a half-metal, with its gap in the minority spin."]}}